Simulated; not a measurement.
{"formula": "CsNaCeCl6", "space_group": "P-31c", "property": "band gap", "method": {"name": "HSE06, without phonons or spin–orbit coupling, but for the values that name the coupling", "program": "dft", "known_error": "In our three tests on gaps that end in an empty f level, HSE06 without spin–orbit coupling lay 0 to 1.1 eV above the measured optical gap."}, "notes": ["HSE06's band edges were sought on its k-mesh, at points where the ground state's bands lie at or near their edges, and where its own levels pointed to a narrower gap. So a place that symmetry doesn't fix is usually taken from those bands, and is only rough.", "Coordinates of k are in the reciprocal axes of the conventional cell."], "structure": {"cell": {"a": 7.056, "c": 14.892}, "sites": [["Cs", "2b", 0, 0, 0], ["Na", "2c", "1/3", "2/3", 0.25], ["Ce", "2d", "2/3", "1/3", 0.25], ["Cl", "12i", 0.0148, 0.3809, 0.6474]], "relaxed_in": "r²SCAN+rVV10", "starting_structure": "a calculated one from the Alexandria database"}, "values": {"band_gap_eV": 3.34, "gap_type": "direct", "valence_top_at": "near k = (0.18, 0.18, 0.44)", "conduction_bottom_at": "near k = (0.18, 0.18, 0.44)", "least_direct_gap_eV": 3.34, "band_gap_with_spin_orbit_eV": 3.25}, "ground_state": {"method": "r²SCAN+rVV10", "program": "dft", "energy_above_hull_meV_per_atom": 44, "band_gap_eV": 1.98, "magnetic_order": "none"}, "notes_on_the_results": {"notes": ["The conduction bands are as low at Γ, to within 0.01 eV.", "The gap with spin–orbit coupling is HSE06's, less the 0.09 eV that the coupling takes from the gap in r²SCAN on this structure."]}, "run_times": {"this_property": ["HSE06 single point with band energies (18 atoms, 32 k-points, bands at 1 k-point): 93 s on 32 vCPUs (Intel Xeon).", "r²SCAN single point, 2 runs (18 atoms): 19 s (32 k-points) and 30 s (75 k-points) on 4 vCPUs (Intel Xeon).", "r²SCAN single point with band energies, 2 runs (18 atoms, 32 k-points): 7 s (bands at 22 k-points) and 8 s (bands at 29 k-points) on 16 vCPUs (AMD EPYC).", "r²SCAN+SOC single point with band energies (18 atoms, 32 k-points, with a search for the band edges over many further k-points): 18 s on 16 vCPUs (Intel Xeon).", "Together these used 62 vCPU-minutes.", "Of these, the runs added for a study of the band edges with spin–orbit coupling (methods run: r²SCAN, r²SCAN+SOC) used 12 vCPU-minutes.", "A calculation may also rest on runs that weren't added for it."]}}